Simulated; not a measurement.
{"formula": "(C4H8N10)Cl2·2H2O", "space_group": "P-1", "property": "electric field gradients and quadrupole couplings", "method": {"name": "r²SCAN+rVV10", "program": "dft", "known_error": "In our tests on 74 crystals, 83 quadrupole couplings of various elements lay typically 10% from the measured ones, and within 25% four times in five, though small ones can be far off."}, "notes": ["The gradients are for atoms at rest. Vzz is the tensor's principal value of largest size. A coupling is the size of eQVzz/h, for the isotope's tabulated quadrupole moment Q (Stone, IAEA, INDC(NDS)-0833, 2021). A site's number counts its element's sites in the structure's order.", "Our tests had no ²H, and no ¹⁴N in a molecule. Where water or a CH₃, NH₃ or NH₄ group turns, a measured coupling is an average, and can be far smaller.", "The remaining notes are on the crystal's structure and ground state.", "In a crystal of molecules, the gap in r²SCAN+rVV10 was typically 35 to 45% narrower than by G₀W₀ in our tests."], "caution": "Some of these results are doubtful; see the notes after them.", "structure": {"cell": {"a": 5.118, "b": 7.293, "c": 8.325, "alpha": 108.86, "beta": 97.51, "gamma": 93.68}, "sites": [["C", "2i", 0.0184, 0.3233, 0.1395], ["C", "2i", 0.3216, 0.5633, 0.3098], ["H", "2i", 0.0332, 0.9114, 0.3181], ["H", "2i", 0.2016, 0.3057, 0.9209], ["H", "2i", 0.2403, 0.8885, 0.0434], ["H", "2i", 0.2702, 0.1018, 0.6801], ["H", "2i", 0.3107, 0.8252, 0.8316], ["H", "2i", 0.4225, 0.677, 0.4249], ["O", "2i", 0.1252, 0.1818, 0.707], ["N", "2i", 0.0511, 0.5596, 0.5714], ["N", "2i", 0.0923, 0.448, 0.3051], ["N", "2i", 0.1877, 0.8092, 0.915], ["N", "2i", 0.2004, 0.3685, 0.0532], ["N", "2i", 0.3874, 0.5173, 0.1585], ["Cl", "2i", 0.3981, 0.0706, 0.3018]], "relaxed_in": "r²SCAN+rVV10", "starting_structure": "a measured one from the Crystallography Open Database"}, "values": {"sites": {"C1": {"Vzz_1e21_V_per_m2": -1.4, "asymmetry": 0.62}, "C2": {"Vzz_1e21_V_per_m2": -3.12, "asymmetry": 0.34}, "H1": {"Vzz_1e21_V_per_m2": 3.67, "asymmetry": 0.11, "isotope": "2H", "quadrupole_coupling_size_MHz": 0.254, "highest_NQR_line_MHz": 0.197}, "H2": {"Vzz_1e21_V_per_m2": 2.19, "asymmetry": 0.2, "isotope": "2H", "quadrupole_coupling_size_MHz": 0.151, "highest_NQR_line_MHz": 0.121}, "H3": {"Vzz_1e21_V_per_m2": 2.92, "asymmetry": 0.2, "isotope": "2H", "quadrupole_coupling_size_MHz": 0.202, "highest_NQR_line_MHz": 0.161}, "H4": {"Vzz_1e21_V_per_m2": 3.66, "asymmetry": 0.12, "isotope": "2H", "quadrupole_coupling_size_MHz": 0.253, "highest_NQR_line_MHz": 0.197}, "H5": {"Vzz_1e21_V_per_m2": 3.02, "asymmetry": 0.19, "isotope": "2H", "quadrupole_coupling_size_MHz": 0.209, "highest_NQR_line_MHz": 0.167}, "H6": {"Vzz_1e21_V_per_m2": 2.62, "asymmetry": 0.09, "isotope": "2H", "quadrupole_coupling_size_MHz": 0.181, "highest_NQR_line_MHz": 0.14}, "O": {"Vzz_1e21_V_per_m2": -13.4, "asymmetry": 0.83, "isotope": "17O", "quadrupole_coupling_size_MHz": 8.29, "highest_NQR_line_MHz": 2.26}, "N1": {"Vzz_1e21_V_per_m2": -9.72, "asymmetry": 0.45, "isotope": "14N", "quadrupole_coupling_size_MHz": 4.81, "highest_NQR_line_MHz": 4.15}, "N2": {"Vzz_1e21_V_per_m2": -8.38, "asymmetry": 0.49, "isotope": "14N", "quadrupole_coupling_size_MHz": 4.14, "highest_NQR_line_MHz": 3.61}, "N3": {"Vzz_1e21_V_per_m2": -7.39, "asymmetry": 0.54, "isotope": "14N", "quadrupole_coupling_size_MHz": 3.65, "highest_NQR_line_MHz": 3.23}, "N4": {"Vzz_1e21_V_per_m2": -7.62, "asymmetry": 0.91, "isotope": "14N", "quadrupole_coupling_size_MHz": 3.77, "highest_NQR_line_MHz": 3.68}, "N5": {"Vzz_1e21_V_per_m2": -9.75, "asymmetry": 0.64, "isotope": "14N", "quadrupole_coupling_size_MHz": 4.82, "highest_NQR_line_MHz": 4.38}, "Cl": {"Vzz_1e21_V_per_m2": 1.68, "asymmetry": 0.86, "Vzz_axis": "towards a neighbouring H", "isotope": "35Cl", "quadrupole_coupling_size_MHz": 3.31, "highest_NQR_line_MHz": 1.85}}}, "ground_state": {"method": "r²SCAN+rVV10", "program": "dft", "energy_above_hull_meV_per_atom": 252, "magnetic_order": "none"}, "notes_on_the_results": {"notes": ["By Löwdin's projections, Cl's p orbital along the axis of Vzz holds 1.86 electrons, and the two across it 1.90 each on average. These counts move charge from anions to cations, so they compare only between sites with like neighbours, and to about 0.03 electron. In our tests an imbalance of under 0.2 electron followed the gradient poorly.", "Where the asymmetry is near 1, Vzz's sign and axis say little."]}, "run_times": {"this_property": ["r²SCAN+rVV10 single point with electric field gradients (30 atoms, 140 k-points): 19 s on 16 vCPUs (Intel Xeon).", "r²SCAN+rVV10 single point (30 atoms, 140 k-points): 25 s on 16 vCPUs (Intel Xeon).", "Together these used 12 vCPU-minutes."]}}